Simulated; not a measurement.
{"material": "amorphous HfSrO₃ on GaN", "family": "amorphous insulators on GaN and silicon carbide", "design": {"channel": "GaN", "host": "Sr", "guest": "Hf", "share": 0.5, "nitrogen": 0}, "what": "one periodic stack of amorphous HfSrO₃ and GaN(0001), with two interfaces", "formula": "Ga120Hf21Sr21H18N120O72", "method": "Quenched from the melt with the learned potential PET-MAD, and partly relaxed in r²SCAN with the channel's inner planes held. The barriers use this stack's line-up, HSE06 edges for the channel, and dielectric-dependent PBE0 edges for the vibrating glass. The channel is two mirrored halves, whose backs are capped with hydrogen and face each other across a gap.", "check_against_measurements": {"summary": "Barriers for holes were compared with 18 photoemission values from three groups, mostly of simple oxides on GaN. A change of insulator within one group's values was 0.63 eV off, against 1.03 eV for predicting no change, but among the metal oxides alone it was hardly better than predicting no change. Barriers for electrons failed the same check (1.6 eV off, no better than no change), and oxynitrides, the interface's own dipole and the other properties are unchecked.", "properties": {"barrier for holes": {"bar": "missed, with an error in a change of 0.63 eV, where 0.5 was allowed and predicting no change gives 1.03", "least_change_taken_as_resolved": "0.65 eV"}}, "failed": {"barrier for electrons": "an error in a change of 1.63 eV, against a bar of 0.50 and 1.60 for predicting no change"}}, "known_limit": "Against 12 measured cases on GaN and SiC, ten of this method's conduction edges were within about 0.8 eV, as often high as low. MgO's was about 3 eV too low, and that of an oxide of Al and Ti 1.5 eV too high. So a change in the barrier for electrons between insulators was no better than predicting none.", "caveats": ["By our own rule, a cell is partly crystallised if its cations' strongest Bragg peak is over half a perfect crystal's. Glassy ones have 0.15 to 0.4 of it, and some lie between.", "The hybrid's gaps of these glasses can miss those of real films by about 2 eV either way. Silica's is 9.9 eV against a measured 8.9 (Afanas'ev and Stesmans, 2000), and MgO's barriers on GaN are 2.3 eV for holes and 0.1 for electrons, against a measured 1.2 and 2.8 (Supardan and colleagues, 2019)."], "against_photoemission": "This very pair wasn't compared. In the check's HfO₂ on GaN, the barrier for holes is 0.31 eV above the median of 2 series of measurements (whose values span 1.3 eV). This design may miss by another amount.", "quench_ps": 13.8, "partly_crystallised": false, "strongest_bragg_peak_of_the_cations": 0.292, "barriers_ev": {"electrons": 1.295, "holes": 1.189}, "r2scan_gap_at_one_k_point_ev": 2.008, "largest_force_left_ev_angstrom": 0.025, "structure_from_learned_potential": {"lattice_angstrom": [[9.567, 5.524, 0.0], [-9.567, 5.524, 0.0], [0.0, 0.0, 47.808]], "sites_fractional": [["Ga", 0.0002, 0.4966, 0.5901], ["Ga", 0.1612, 0.8212, 0.5865], ["Ga", 0.9942, 0.9967, 0.5909], ["Ga", 0.1724, 0.3267, 0.5887], ["Ga", 0.3295, 0.6617, 0.5846], ["Ga", 0.3383, 0.1603, 0.5886], ["Ga", 0.5053, 0.5034, 0.5894], ["Ga", 0.6622, 0.8504, 0.5866], ["Ga", 0.5089, 0.9872, 0.5839], ["Ga", 0.6624, 0.3289, 0.5896], ["Ga", 0.8337, 0.6708, 0.5799], ["Ga", 0.8258, 0.1622, 0.5819], ["N", 0.1596, 0.6561, 0.5724], ["N", 0.3358, 0.9893, 0.5747], ["N", 0.1663, 0.1559, 0.5748], ["N", 0.3352, 0.496, 0.574], ["N", 0.4932, 0.8203, 0.5694], ["N", 0.5008, 0.3339, 0.5745], ["N", 0.6683, 0.678, 0.5746], ["N", 0.836, 0.0014, 0.5729], ["N", 0.6634, 0.1669, 0.5719], ["N", 0.8329, 0.4999, 0.5754], ["N", 0.0015, 0.8368, 0.573], ["N", 0.9992, 0.3294, 0.5754], ["Ga", 0.1657, 0.6653, 0.5323], ["Ga", 0.3335, 0.9989, 0.5332], ["Ga", 0.1667, 0.1648, 0.5339], ["Ga", 0.3339, 0.4992, 0.5332], ["Ga", 0.499, 0.8316, 0.5304], ["Ga", 0.4997, 0.3333, 0.5336], ["Ga", 0.6642, 0.6677, 0.5325], ["Ga", 0.8345, 0.9991, 0.532], ["Ga", 0.6656, 0.1674, 0.5314], ["Ga", 0.8336, 0.4979, 0.5329], ["Ga", 0.0021, 0.8362, 0.5321], ["Ga", 0.0019, 0.3344, 0.5331], ["N", 0.0, 0.5, 0.5192], ["N", 0.1667, 0.8333, 0.5192], ["N", 0.0, 0.0, 0.5192], ["N", 0.1667, 0.3333, 0.5192], ["N", 0.3333, 0.6667, 0.5192], ["N", 0.3333, 0.1667, 0.5192], ["N", 0.5, 0.5, 0.5192], ["N", 0.6667, 0.8333, 0.5192], ["N", 0.5, 0.0, 0.5192], ["N", 0.6667, 0.3333, 0.5192], ["N", 0.8333, 0.6667, 0.5192], ["N", 0.8333, 0.1667, 0.5192], ["Ga", 0.0, 0.5, 0.4782], ["Ga", 0.1667, 0.8333, 0.4782], ["Ga", 0.0, 0.0, 0.4782], ["Ga", 0.1667, 0.3333, 0.4782], ["Ga", 0.3333, 0.6667, 0.4782], ["Ga", 0.3333, 0.1667, 0.4782], ["Ga", 0.5, 0.5, 0.4782], ["Ga", 0.6667, 0.8333, 0.4782], ["Ga", 0.5, 0.0, 0.4782], ["Ga", 0.6667, 0.3333, 0.4782], ["Ga", 0.8333, 0.6667, 0.4782], ["Ga", 0.8333, 0.1667, 0.4782], ["N", 0.1667, 0.6667, 0.4648], ["N", 0.3333, 1.0, 0.4648], ["N", 0.1667, 0.1667, 0.4648], ["N", 0.3333, 0.5, 0.4648], ["N", 0.5, 0.8333, 0.4648], ["N", 0.5, 0.3333, 0.4648], ["N", 0.6667, 0.6667, 0.4648], ["N", 0.8333, 1.0, 0.4648], ["N", 0.6667, 0.1667, 0.4648], ["N", 0.8333, 0.5, 0.4648], ["N", 0.0, 0.8333, 0.4648], ["N", 1.0, 0.3333, 0.4648], ["Ga", 0.1667, 0.6667, 0.4239], ["Ga", 0.3333, 1.0, 0.4239], ["Ga", 0.1667, 0.1667, 0.4239], ["Ga", 0.3333, 0.5, 0.4239], ["Ga", 0.5, 0.8333, 0.4239], ["Ga", 0.5, 0.3333, 0.4239], ["Ga", 0.6667, 0.6667, 0.4239], ["Ga", 0.8333, 1.0, 0.4239], ["Ga", 0.6667, 0.1667, 0.4239], ["Ga", 0.8333, 0.5, 0.4239], ["Ga", 0.0, 0.8333, 0.4239], ["Ga", 1.0, 0.3333, 0.4239], ["N", 0.0, 0.5, 0.4105], ["N", 0.1667, 0.8333, 0.4105], ["N", 0.0, 0.0, 0.4105], ["N", 0.1667, 0.3333, 0.4105], ["N", 0.3333, 0.6667, 0.4105], ["N", 0.3333, 0.1667, 0.4105], ["N", 0.5, 0.5, 0.4105], ["N", 0.6667, 0.8333, 0.4105], ["N", 0.5, 0.0, 0.4105], ["N", 0.6667, 0.3333, 0.4105], ["N", 0.8333, 0.6667, 0.4105], ["N", 0.8333, 0.1667, 0.4105], ["Ga", 0.0, 0.5, 0.3696], ["Ga", 0.1667, 0.8333, 0.3696], ["Ga", 0.0, 0.0, 0.3696], ["Ga", 0.1667, 0.3333, 0.3696], ["Ga", 0.3333, 0.6667, 0.3696], ["Ga", 0.3333, 0.1667, 0.3696], ["Ga", 0.5, 0.5, 0.3696], ["Ga", 0.6667, 0.8333, 0.3696], ["Ga", 0.5, 0.0, 0.3696], ["Ga", 0.6667, 0.3333, 0.3696], ["Ga", 0.8333, 0.6667, 0.3696], ["Ga", 0.8333, 0.1667, 0.3696], ["N", 0.1667, 0.6667, 0.3562], ["N", 0.3333, 1.0, 0.3562], ["N", 0.1667, 0.1667, 0.3562], ["N", 0.3333, 0.5, 0.3562], ["N", 0.5, 0.8333, 0.3562], ["N", 0.5, 0.3333, 0.3562], ["N", 0.6667, 0.6667, 0.3562], ["N", 0.8333, 1.0, 0.3562], ["N", 0.6667, 0.1667, 0.3562], ["N", 0.8333, 0.5, 0.3562], ["N", 0.0, 0.8333, 0.3562], ["N", 1.0, 0.3333, 0.3562], ["H", 0.3333, 1.0, 0.3349], ["H", 0.1667, 0.1667, 0.3349], ["H", 0.3333, 0.5, 0.3349], ["H", 0.5, 0.8333, 0.3349], ["H", 0.6667, 0.6667, 0.3349], ["H", 0.6667, 0.1667, 0.3349], ["H", 0.8333, 0.5, 0.3349], ["H", 0.0, 0.8333, 0.3349], ["H", 1.0, 0.3333, 0.3349], ["Ga", 0.9959, 0.4988, 0.0002], ["Ga", 0.1696, 0.8406, 0.9977], ["Ga", 0.9998, 0.0011, 0.0011], ["Ga", 0.1614, 0.3285, 0.0038], ["Ga", 0.3329, 0.6659, 0.0077], ["Ga", 0.3337, 0.1724, 0.9981], ["Ga", 0.5018, 0.5064, 0.0002], ["Ga", 0.6756, 0.8395, 0.9982], ["Ga", 0.4982, 0.9968, 0.995], ["Ga", 0.6649, 0.3301, 0.0002], ["Ga", 0.8299, 0.6617, 0.0019], ["Ga", 0.8339, 0.1684, 0.9989], ["N", 0.1657, 0.6695, 0.0122], ["N", 0.3358, 0.0046, 0.0116], ["N", 0.1673, 0.1643, 0.0145], ["N", 0.3308, 0.4981, 0.0151], ["N", 0.5026, 0.8329, 0.0123], ["N", 0.5008, 0.338, 0.013], ["N", 0.6677, 0.6709, 0.0134], ["N", 0.8348, 0.0043, 0.014], ["N", 0.6636, 0.1612, 0.0122], ["N", 0.8312, 0.4971, 0.0145], ["N", 0.9992, 0.831, 0.0134], ["N", 0.9971, 0.3347, 0.0144], ["Ga", 0.1644, 0.6674, 0.0546], ["Ga", 0.3345, 0.0012, 0.0528], ["Ga", 0.1673, 0.1652, 0.0548], ["Ga", 0.3336, 0.4985, 0.0558], ["Ga", 0.5033, 0.8366, 0.0542], ["Ga", 0.5, 0.3334, 0.0538], ["Ga", 0.6668, 0.6678, 0.0542], ["Ga", 0.8337, 0.001, 0.0543], ["Ga", 0.6662, 0.1654, 0.0533], ["Ga", 0.8325, 0.4991, 0.0547], ["Ga", 0.0003, 0.8333, 0.0541], ["Ga", 0.9984, 0.3328, 0.0547], ["N", 0.0, 0.5, 0.0677], ["N", 0.1667, 0.8333, 0.0677], ["N", 0.0, 0.0, 0.0677], ["N", 0.1667, 0.3333, 0.0677], ["N", 0.3333, 0.6667, 0.0677], ["N", 0.3333, 0.1667, 0.0677], ["N", 0.5, 0.5, 0.0677], ["N", 0.6667, 0.8333, 0.0677], ["N", 0.5, 0.0, 0.0677], ["N", 0.6667, 0.3333, 0.0677], ["N", 0.8333, 0.6667, 0.0677], ["N", 0.8333, 0.1667, 0.0677], ["Ga", 0.0, 0.5, 0.1086], ["Ga", 0.1667, 0.8333, 0.1086], ["Ga", 0.0, 0.0, 0.1086], ["Ga", 0.1667, 0.3333, 0.1086], ["Ga", 0.3333, 0.6667, 0.1086], ["Ga", 0.3333, 0.1667, 0.1086], ["Ga", 0.5, 0.5, 0.1086], ["Ga", 0.6667, 0.8333, 0.1086], ["Ga", 0.5, 0.0, 0.1086], ["Ga", 0.6667, 0.3333, 0.1086], ["Ga", 0.8333, 0.6667, 0.1086], ["Ga", 0.8333, 0.1667, 0.1086], ["N", 0.1667, 0.6667, 0.122], ["N", 0.3333, 1.0, 0.122], ["N", 0.1667, 0.1667, 0.122], ["N", 0.3333, 0.5, 0.122], ["N", 0.5, 0.8333, 0.122], ["N", 0.5, 0.3333, 0.122], ["N", 0.6667, 0.6667, 0.122], ["N", 0.8333, 1.0, 0.122], ["N", 0.6667, 0.1667, 0.122], ["N", 0.8333, 0.5, 0.122], ["N", 0.0, 0.8333, 0.122], ["N", 1.0, 0.3333, 0.122], ["Ga", 0.1667, 0.6667, 0.163], ["Ga", 0.3333, 1.0, 0.163], ["Ga", 0.1667, 0.1667, 0.163], ["Ga", 0.3333, 0.5, 0.163], ["Ga", 0.5, 0.8333, 0.163], ["Ga", 0.5, 0.3333, 0.163], ["Ga", 0.6667, 0.6667, 0.163], ["Ga", 0.8333, 1.0, 0.163], ["Ga", 0.6667, 0.1667, 0.163], ["Ga", 0.8333, 0.5, 0.163], ["Ga", 0.0, 0.8333, 0.163], ["Ga", 1.0, 0.3333, 0.163], ["N", 0.0, 0.5, 0.1764], ["N", 0.1667, 0.8333, 0.1764], ["N", 0.0, 0.0, 0.1764], ["N", 0.1667, 0.3333, 0.1764], ["N", 0.3333, 0.6667, 0.1764], ["N", 0.3333, 0.1667, 0.1764], ["N", 0.5, 0.5, 0.1764], ["N", 0.6667, 0.8333, 0.1764], ["N", 0.5, 0.0, 0.1764], ["N", 0.6667, 0.3333, 0.1764], ["N", 0.8333, 0.6667, 0.1764], ["N", 0.8333, 0.1667, 0.1764], ["Ga", 0.0, 0.5, 0.2173], ["Ga", 0.1667, 0.8333, 0.2173], ["Ga", 0.0, 0.0, 0.2173], ["Ga", 0.1667, 0.3333, 0.2173], ["Ga", 0.3333, 0.6667, 0.2173], ["Ga", 0.3333, 0.1667, 0.2173], ["Ga", 0.5, 0.5, 0.2173], ["Ga", 0.6667, 0.8333, 0.2173], ["Ga", 0.5, 0.0, 0.2173], ["Ga", 0.6667, 0.3333, 0.2173], ["Ga", 0.8333, 0.6667, 0.2173], ["Ga", 0.8333, 0.1667, 0.2173], ["N", 0.1667, 0.6667, 0.2307], ["N", 0.3333, 1.0, 0.2307], ["N", 0.1667, 0.1667, 0.2307], ["N", 0.3333, 0.5, 0.2307], ["N", 0.5, 0.8333, 0.2307], ["N", 0.5, 0.3333, 0.2307], ["N", 0.6667, 0.6667, 0.2307], ["N", 0.8333, 1.0, 0.2307], ["N", 0.6667, 0.1667, 0.2307], ["N", 0.8333, 0.5, 0.2307], ["N", 0.0, 0.8333, 0.2307], ["N", 1.0, 0.3333, 0.2307], ["H", 0.3333, 1.0, 0.252], ["H", 0.1667, 0.1667, 0.252], ["H", 0.3333, 0.5, 0.252], ["H", 0.5, 0.8333, 0.252], ["H", 0.6667, 0.6667, 0.252], ["H", 0.6667, 0.1667, 0.252], ["H", 0.8333, 0.5, 0.252], ["H", 0.0, 0.8333, 0.252], ["H", 1.0, 0.3333, 0.252], ["O", 0.8789, 0.4603, 0.849], ["Hf", 0.3328, 0.3793, 0.9423], ["Sr", 0.7926, 0.2034, 0.8741], ["O", 0.3688, 0.7852, 0.7245], ["Sr", 0.4971, 0.764, 0.9336], ["O", 0.5736, 0.6446, 0.9023], ["O", 0.1568, 0.3208, 0.9657], ["Hf", 0.6519, 0.1558, 0.7882], ["O", 0.5476, 0.5327, 0.6265], ["O", 0.0873, 0.7845, 0.8627], ["O", 0.2606, 0.9318, 0.8157], ["O", 0.0141, 0.4932, 0.629], ["Hf", 0.6054, 0.9083, 0.7262], ["O", 0.358, 0.3175, 0.9039], ["Sr", 0.3336, 0.8089, 0.8497], ["O", 0.1154, 0.1362, 0.7439], ["O", 0.0209, 0.9972, 0.8495], ["Hf", 0.8517, 0.0233, 0.9347], ["Sr", 0.9993, 0.4277, 0.8101], ["O", 0.106, 0.7709, 0.6231], ["O", 0.853, 0.1908, 0.7866], ["O", 0.8687, 0.1837, 0.9602], ["Hf", 0.2468, 0.1454, 0.7794], ["Sr", 0.7659, 0.8365, 0.8739], ["O", 0.3508, 0.6826, 0.8055], ["O", 0.168, 0.5912, 0.8703], ["Sr", 0.2864, 0.5258, 0.7186], ["Hf", 0.9753, 0.1965, 0.7531], ["O", 0.6817, 0.31, 0.6263], ["O", 0.4742, 0.5092, 0.6946], ["O", 0.001, 0.2039, 0.9116], ["Hf", 0.033, 0.3604, 0.9384], ["O", 0.5832, 0.0903, 0.8269], ["O", 0.1406, 0.1788, 0.6837], ["O", 0.7387, 0.6169, 0.8609], ["O", 0.925, 0.6891, 0.8086], ["Sr", 0.9041, 0.4888, 0.7252], ["O", 0.8086, 0.6948, 0.6884], ["O", 0.4129, 0.19, 0.6932], ["O", 0.2809, 0.0342, 0.7481], ["O", 0.2957, 0.8589, 0.6686], ["Hf", 0.8073, 0.4762, 0.9362], ["O", 0.6142, 0.5373, 0.7993], ["O", 0.7096, 0.9853, 0.9048], ["O", 0.2342, 0.4828, 0.9248], ["O", 0.2462, 0.5467, 0.6702], ["O", 0.6408, 0.8134, 0.693], ["Hf", 0.2254, 0.115, 0.7131], ["Hf", 0.9974, 0.5897, 0.8794], ["O", 0.6257, 0.9664, 0.614], ["Hf", 0.6472, 0.6398, 0.7126], ["O", 0.1117, 0.9225, 0.6997], ["Hf", 0.5885, 0.3933, 0.7705], ["Sr", 0.352, 0.4508, 0.8093], ["Sr", 0.16, 0.9751, 0.648], ["O", 0.4781, 0.5378, 0.9631], ["O", 0.573, 0.3462, 0.8469], ["Sr", 0.4937, 0.6827, 0.6533], ["Sr", 0.8144, 0.5252, 0.652], ["O", 0.6714, 0.3282, 0.9621], ["Hf", 0.066, 0.8674, 0.8273], ["Hf", 0.9704, 0.0997, 0.8201], ["O", 0.5867, 0.0426, 0.6986], ["Sr", 0.0496, 0.3223, 0.6587], ["O", 0.1109, 0.2514, 0.7894], ["Hf", 0.5884, 0.2108, 0.7097], ["Hf", 0.1851, 0.6686, 0.6481], ["O", 0.6542, 0.4023, 0.9085], ["Hf", 0.7455, 0.5135, 0.8282], ["Sr", 0.4893, 0.1593, 0.931], ["O", 0.7485, 0.3803, 0.7959], ["O", 0.9391, 0.9169, 0.9123], ["Sr", 0.1972, 0.395, 0.8771], ["O", 0.3413, 0.7091, 0.6216], ["O", 0.9938, 0.2573, 0.8438], ["O", 0.8205, 0.0436, 0.7298], ["O", 0.0419, 0.3742, 0.7349], ["O", 0.4821, 0.9699, 0.9578], ["O", 0.3635, 0.1399, 0.6258], ["Hf", 0.4342, 0.1523, 0.8354], ["O", 0.0414, 0.9794, 0.793], ["O", 0.5733, 0.9724, 0.7667], ["Sr", 0.3118, 0.8394, 0.7731], ["O", 0.4735, 0.188, 0.7896], ["O", 0.2829, 0.1952, 0.8215], ["O", 0.7084, 0.5376, 0.7412], ["O", 0.1523, 0.8492, 0.9596], ["Sr", 0.381, 0.3353, 0.6542], ["Sr", 0.5355, 0.081, 0.6472], ["O", 0.3743, 0.0561, 0.8721], ["O", 0.8247, 0.6426, 0.9627], ["O", 0.0868, 0.7147, 0.7438], ["O", 0.1916, 0.317, 0.6256], ["O", 0.9491, 0.6632, 0.9147], ["O", 0.7019, 0.8707, 0.9605], ["O", 0.7764, 0.953, 0.8253], ["O", 0.6226, 0.7465, 0.746], ["O", 0.7403, 0.3486, 0.6882], ["O", 0.656, 0.2637, 0.7482], ["Hf", 0.5484, 0.4812, 0.8823], ["O", 0.9783, 0.4835, 0.9618], ["Sr", 0.9254, 0.782, 0.7605], ["Sr", 0.8878, 0.9413, 0.6799], ["Sr", 0.1689, 0.064, 0.8899], ["O", 0.985, 0.9846, 0.9631], ["O", 0.9514, 0.9647, 0.6283], ["O", 0.9181, 0.4097, 0.9087], ["Sr", 0.599, 0.787, 0.7955], ["Hf", 0.976, 0.8133, 0.9435], ["O", 0.3879, 0.3419, 0.7629], ["Hf", 0.199, 0.7971, 0.7076], ["O", 0.3424, 0.2153, 0.9603], ["O", 0.0617, 0.6309, 0.6863], ["O", 0.4168, 0.491, 0.8553]]}, "structure_after_r2scan": {"lattice_angstrom": [[9.567, 5.524, 0.0], [-9.567, 5.524, 0.0], [0.0, 0.0, 47.808]], "sites_fractional": [["Ga", 0.0001, 0.4939, 0.5902], ["Ga", 0.1607, 0.8208, 0.5867], ["Ga", 0.9947, 0.9976, 0.5899], ["Ga", 0.1705, 0.3277, 0.5894], ["Ga", 0.3311, 0.6644, 0.5854], ["Ga", 0.3371, 0.1605, 0.5885], ["Ga", 0.5047, 0.503, 0.5894], ["Ga", 0.6675, 0.8498, 0.5852], ["Ga", 0.5107, 0.993, 0.5829], ["Ga", 0.6622, 0.329, 0.5893], ["Ga", 0.8353, 0.6713, 0.5802], ["Ga", 0.8143, 0.1513, 0.5858], ["N", 0.1605, 0.6559, 0.5727], ["N", 0.3351, 0.9894, 0.5746], ["N", 0.1673, 0.1588, 0.5749], ["N", 0.3351, 0.4981, 0.5743], ["N", 0.4962, 0.8238, 0.5702], ["N", 0.4998, 0.3339, 0.5745], ["N", 0.6686, 0.6761, 0.5742], ["N", 0.8377, 0.0016, 0.572], ["N", 0.6637, 0.17, 0.5712], ["N", 0.8336, 0.5001, 0.5755], ["N", 0.0026, 0.8369, 0.5728], ["N", 0.9934, 0.323, 0.5765], ["Ga", 0.1656, 0.665, 0.5326], ["Ga", 0.3333, 0.999, 0.5332], ["Ga", 0.1668, 0.1656, 0.534], ["Ga", 0.3335, 0.4992, 0.5335], ["Ga", 0.4991, 0.8316, 0.5307], ["Ga", 0.4997, 0.3332, 0.5337], ["Ga", 0.6645, 0.6675, 0.5324], ["Ga", 0.8351, 0.0006, 0.5319], ["Ga", 0.667, 0.1681, 0.5314], ["Ga", 0.8337, 0.4978, 0.5331], ["Ga", 0.0021, 0.8364, 0.5321], ["Ga", 0.9998, 0.332, 0.5342], ["N", 0.0, 0.5, 0.5192], ["N", 0.1667, 0.8333, 0.5192], ["N", 0.0, 0.0, 0.5192], ["N", 0.1667, 0.3333, 0.5192], ["N", 0.3333, 0.6667, 0.5192], ["N", 0.3333, 0.1667, 0.5192], ["N", 0.5, 0.5, 0.5192], ["N", 0.6667, 0.8333, 0.5192], ["N", 0.5, 0.0, 0.5192], ["N", 0.6667, 0.3333, 0.5192], ["N", 0.8333, 0.6667, 0.5192], ["N", 0.8333, 0.1667, 0.5192], ["Ga", 0.0, 0.5, 0.4782], ["Ga", 0.1667, 0.8333, 0.4782], ["Ga", 0.0, 0.0, 0.4782], ["Ga", 0.1667, 0.3333, 0.4782], ["Ga", 0.3333, 0.6667, 0.4782], ["Ga", 0.3333, 0.1667, 0.4782], ["Ga", 0.5, 0.5, 0.4782], ["Ga", 0.6667, 0.8333, 0.4782], ["Ga", 0.5, 0.0, 0.4782], ["Ga", 0.6667, 0.3333, 0.4782], ["Ga", 0.8333, 0.6667, 0.4782], ["Ga", 0.8333, 0.1667, 0.4782], ["N", 0.1667, 0.6667, 0.4648], ["N", 0.3333, 1.0, 0.4648], ["N", 0.1667, 0.1667, 0.4648], ["N", 0.3333, 0.5, 0.4648], ["N", 0.5, 0.8333, 0.4648], ["N", 0.5, 0.3333, 0.4648], ["N", 0.6667, 0.6667, 0.4648], ["N", 0.8333, 1.0, 0.4648], ["N", 0.6667, 0.1667, 0.4648], ["N", 0.8333, 0.5, 0.4648], ["N", 0.0, 0.8333, 0.4648], ["N", 1.0, 0.3333, 0.4648], ["Ga", 0.1667, 0.6667, 0.4239], ["Ga", 0.3333, 1.0, 0.4239], ["Ga", 0.1667, 0.1667, 0.4239], ["Ga", 0.3333, 0.5, 0.4239], ["Ga", 0.5, 0.8333, 0.4239], ["Ga", 0.5, 0.3333, 0.4239], ["Ga", 0.6667, 0.6667, 0.4239], ["Ga", 0.8333, 1.0, 0.4239], ["Ga", 0.6667, 0.1667, 0.4239], ["Ga", 0.8333, 0.5, 0.4239], ["Ga", 0.0, 0.8333, 0.4239], ["Ga", 1.0, 0.3333, 0.4239], ["N", 0.0, 0.5, 0.4105], ["N", 0.1667, 0.8333, 0.4105], ["N", 0.0, 0.0, 0.4105], ["N", 0.1667, 0.3333, 0.4105], ["N", 0.3333, 0.6667, 0.4105], ["N", 0.3333, 0.1667, 0.4105], ["N", 0.5, 0.5, 0.4105], ["N", 0.6667, 0.8333, 0.4105], ["N", 0.5, 0.0, 0.4105], ["N", 0.6667, 0.3333, 0.4105], ["N", 0.8333, 0.6667, 0.4105], ["N", 0.8333, 0.1667, 0.4105], ["Ga", 0.0, 0.5, 0.3696], ["Ga", 0.1667, 0.8333, 0.3696], ["Ga", 0.0, 0.0, 0.3696], ["Ga", 0.1667, 0.3333, 0.3696], ["Ga", 0.3333, 0.6667, 0.3696], ["Ga", 0.3333, 0.1667, 0.3696], ["Ga", 0.5, 0.5, 0.3696], ["Ga", 0.6667, 0.8333, 0.3696], ["Ga", 0.5, 0.0, 0.3696], ["Ga", 0.6667, 0.3333, 0.3696], ["Ga", 0.8333, 0.6667, 0.3696], ["Ga", 0.8333, 0.1667, 0.3696], ["N", 0.1667, 0.6667, 0.3562], ["N", 0.3333, 1.0, 0.3562], ["N", 0.1667, 0.1667, 0.3562], ["N", 0.3333, 0.5, 0.3562], ["N", 0.5, 0.8333, 0.3562], ["N", 0.5, 0.3333, 0.3562], ["N", 0.6667, 0.6667, 0.3562], ["N", 0.8333, 1.0, 0.3562], ["N", 0.6667, 0.1667, 0.3562], ["N", 0.8333, 0.5, 0.3562], ["N", 0.0, 0.8333, 0.3562], ["N", 1.0, 0.3333, 0.3562], ["H", 0.3333, 1.0, 0.3349], ["H", 0.1667, 0.1667, 0.3349], ["H", 0.3333, 0.5, 0.3349], ["H", 0.5, 0.8333, 0.3349], ["H", 0.6667, 0.6667, 0.3349], ["H", 0.6667, 0.1667, 0.3349], ["H", 0.8333, 0.5, 0.3349], ["H", 0.0, 0.8333, 0.3349], ["H", 1.0, 0.3333, 0.3349], ["Ga", 0.9971, 0.501, 0.0002], ["Ga", 0.1704, 0.8427, 0.9977], ["Ga", 0.0003, 0.003, 0.0012], ["Ga", 0.1626, 0.3306, 0.0039], ["Ga", 0.3341, 0.6675, 0.0074], ["Ga", 0.3348, 0.1748, 0.9981], ["Ga", 0.5035, 0.5088, 0.0003], ["Ga", 0.6765, 0.8423, 0.9978], ["Ga", 0.4992, 0.9996, 0.9951], ["Ga", 0.6666, 0.3328, 0.9998], ["Ga", 0.8311, 0.664, 0.0017], ["Ga", 0.8358, 0.1711, 0.9986], ["N", 0.1669, 0.6716, 0.0123], ["N", 0.3367, 0.0069, 0.0117], ["N", 0.1682, 0.1661, 0.0145], ["N", 0.3323, 0.4999, 0.0151], ["N", 0.5036, 0.8352, 0.0122], ["N", 0.5025, 0.3401, 0.0129], ["N", 0.6694, 0.6738, 0.0133], ["N", 0.8357, 0.0067, 0.0139], ["N", 0.6656, 0.1641, 0.0121], ["N", 0.8324, 0.4994, 0.0143], ["N", 0.0, 0.8331, 0.0134], ["N", 0.9984, 0.3369, 0.0144], ["Ga", 0.1645, 0.6676, 0.0544], ["Ga", 0.3345, 0.0016, 0.0528], ["Ga", 0.1673, 0.1654, 0.0547], ["Ga", 0.3336, 0.4987, 0.0557], ["Ga", 0.5035, 0.8368, 0.054], ["Ga", 0.5002, 0.3337, 0.0537], ["Ga", 0.6672, 0.6683, 0.0541], ["Ga", 0.8337, 0.0014, 0.0541], ["Ga", 0.6664, 0.1658, 0.0531], ["Ga", 0.8324, 0.4993, 0.0546], ["Ga", 0.0003, 0.8334, 0.054], ["Ga", 0.9983, 0.333, 0.0546], ["N", 0.0, 0.5, 0.0677], ["N", 0.1667, 0.8333, 0.0677], ["N", 0.0, 0.0, 0.0677], ["N", 0.1667, 0.3333, 0.0677], ["N", 0.3333, 0.6667, 0.0677], ["N", 0.3333, 0.1667, 0.0677], ["N", 0.5, 0.5, 0.0677], ["N", 0.6667, 0.8333, 0.0677], ["N", 0.5, 0.0, 0.0677], ["N", 0.6667, 0.3333, 0.0677], ["N", 0.8333, 0.6667, 0.0677], ["N", 0.8333, 0.1667, 0.0677], ["Ga", 0.0, 0.5, 0.1086], ["Ga", 0.1667, 0.8333, 0.1086], ["Ga", 0.0, 0.0, 0.1086], ["Ga", 0.1667, 0.3333, 0.1086], ["Ga", 0.3333, 0.6667, 0.1086], ["Ga", 0.3333, 0.1667, 0.1086], ["Ga", 0.5, 0.5, 0.1086], ["Ga", 0.6667, 0.8333, 0.1086], ["Ga", 0.5, 0.0, 0.1086], ["Ga", 0.6667, 0.3333, 0.1086], ["Ga", 0.8333, 0.6667, 0.1086], ["Ga", 0.8333, 0.1667, 0.1086], ["N", 0.1667, 0.6667, 0.122], ["N", 0.3333, 1.0, 0.122], ["N", 0.1667, 0.1667, 0.122], ["N", 0.3333, 0.5, 0.122], ["N", 0.5, 0.8333, 0.122], ["N", 0.5, 0.3333, 0.122], ["N", 0.6667, 0.6667, 0.122], ["N", 0.8333, 1.0, 0.122], ["N", 0.6667, 0.1667, 0.122], ["N", 0.8333, 0.5, 0.122], ["N", 0.0, 0.8333, 0.122], ["N", 1.0, 0.3333, 0.122], ["Ga", 0.1667, 0.6667, 0.163], ["Ga", 0.3333, 1.0, 0.163], ["Ga", 0.1667, 0.1667, 0.163], ["Ga", 0.3333, 0.5, 0.163], ["Ga", 0.5, 0.8333, 0.163], ["Ga", 0.5, 0.3333, 0.163], ["Ga", 0.6667, 0.6667, 0.163], ["Ga", 0.8333, 1.0, 0.163], ["Ga", 0.6667, 0.1667, 0.163], ["Ga", 0.8333, 0.5, 0.163], ["Ga", 0.0, 0.8333, 0.163], ["Ga", 1.0, 0.3333, 0.163], ["N", 0.0, 0.5, 0.1764], ["N", 0.1667, 0.8333, 0.1764], ["N", 0.0, 0.0, 0.1764], ["N", 0.1667, 0.3333, 0.1764], ["N", 0.3333, 0.6667, 0.1764], ["N", 0.3333, 0.1667, 0.1764], ["N", 0.5, 0.5, 0.1764], ["N", 0.6667, 0.8333, 0.1764], ["N", 0.5, 0.0, 0.1764], ["N", 0.6667, 0.3333, 0.1764], ["N", 0.8333, 0.6667, 0.1764], ["N", 0.8333, 0.1667, 0.1764], ["Ga", 0.0, 0.5, 0.2173], ["Ga", 0.1667, 0.8333, 0.2173], ["Ga", 0.0, 0.0, 0.2173], ["Ga", 0.1667, 0.3333, 0.2173], ["Ga", 0.3333, 0.6667, 0.2173], ["Ga", 0.3333, 0.1667, 0.2173], ["Ga", 0.5, 0.5, 0.2173], ["Ga", 0.6667, 0.8333, 0.2173], ["Ga", 0.5, 0.0, 0.2173], ["Ga", 0.6667, 0.3333, 0.2173], ["Ga", 0.8333, 0.6667, 0.2173], ["Ga", 0.8333, 0.1667, 0.2173], ["N", 0.1667, 0.6667, 0.2307], ["N", 0.3333, 1.0, 0.2307], ["N", 0.1667, 0.1667, 0.2307], ["N", 0.3333, 0.5, 0.2307], ["N", 0.5, 0.8333, 0.2307], ["N", 0.5, 0.3333, 0.2307], ["N", 0.6667, 0.6667, 0.2307], ["N", 0.8333, 1.0, 0.2307], ["N", 0.6667, 0.1667, 0.2307], ["N", 0.8333, 0.5, 0.2307], ["N", 0.0, 0.8333, 0.2307], ["N", 1.0, 0.3333, 0.2307], ["H", 0.3333, 1.0, 0.252], ["H", 0.1667, 0.1667, 0.252], ["H", 0.3333, 0.5, 0.252], ["H", 0.5, 0.8333, 0.252], ["H", 0.6667, 0.6667, 0.252], ["H", 0.6667, 0.1667, 0.252], ["H", 0.8333, 0.5, 0.252], ["H", 0.0, 0.8333, 0.252], ["H", 1.0, 0.3333, 0.252], ["O", 0.891, 0.4785, 0.8481], ["Hf", 0.336, 0.386, 0.9427], ["Sr", 0.7924, 0.2196, 0.8719], ["O", 0.3691, 0.797, 0.724], ["Sr", 0.4979, 0.7697, 0.933], ["O", 0.5841, 0.6581, 0.9025], ["O", 0.1601, 0.3263, 0.966], ["Hf", 0.6505, 0.1743, 0.7868], ["O", 0.5505, 0.5332, 0.6263], ["O", 0.0917, 0.7961, 0.8618], ["O", 0.2684, 0.9512, 0.8155], ["O", 0.0171, 0.4944, 0.6291], ["Hf", 0.5988, 0.9127, 0.726], ["O", 0.3662, 0.3319, 0.9042], ["Sr", 0.3388, 0.8284, 0.8498], ["O", 0.1315, 0.1675, 0.743], ["O", 0.0267, 0.0116, 0.8498], ["Hf", 0.855, 0.0309, 0.9344], ["Sr", 0.002, 0.4395, 0.8082], ["O", 0.1036, 0.7716, 0.623], ["O", 0.8509, 0.2145, 0.7835], ["O", 0.873, 0.1906, 0.9602], ["Hf", 0.2564, 0.1689, 0.779], ["Sr", 0.7731, 0.8516, 0.8734], ["O", 0.3563, 0.701, 0.8059], ["O", 0.1832, 0.6154, 0.8733], ["Sr", 0.2945, 0.5334, 0.722], ["Hf", 0.974, 0.2049, 0.7522], ["O", 0.6766, 0.3071, 0.6262], ["O", 0.4741, 0.5088, 0.6952], ["O", 0.016, 0.211, 0.9125], ["Hf", 0.0387, 0.3676, 0.9384], ["O", 0.5864, 0.11, 0.8259], ["O", 0.1316, 0.1676, 0.6819], ["O", 0.7484, 0.6318, 0.8615], ["O", 0.9337, 0.7079, 0.808], ["Sr", 0.8975, 0.4915, 0.7254], ["O", 0.7991, 0.6988, 0.6859], ["O", 0.4026, 0.1848, 0.6926], ["O", 0.2787, 0.0453, 0.7487], ["O", 0.2921, 0.8624, 0.6686], ["Hf", 0.8131, 0.4827, 0.9359], ["O", 0.6221, 0.5608, 0.8003], ["O", 0.7164, 0.0007, 0.9043], ["O", 0.2406, 0.4939, 0.9259], ["O", 0.2494, 0.5566, 0.6718], ["O", 0.6364, 0.8191, 0.6925], ["Hf", 0.2175, 0.1132, 0.7128], ["Hf", 0.0067, 0.6046, 0.8793], ["O", 0.6528, 0.9951, 0.612], ["Hf", 0.6453, 0.6483, 0.7121], ["O", 0.101, 0.9163, 0.702], ["Hf", 0.5958, 0.4203, 0.7709], ["Sr", 0.3584, 0.4722, 0.81], ["Sr", 0.1535, 0.974, 0.6488], ["O", 0.4818, 0.5431, 0.9634], ["O", 0.5814, 0.3631, 0.8467], ["Sr", 0.4898, 0.6764, 0.6541], ["Sr", 0.8105, 0.5283, 0.6514], ["O", 0.6765, 0.3349, 0.9618], ["Hf", 0.0734, 0.8845, 0.827], ["Hf", 0.983, 0.1178, 0.8204], ["O", 0.5965, 0.0572, 0.6983], ["Sr", 0.057, 0.3297, 0.6609], ["O", 0.109, 0.2697, 0.7888], ["Hf", 0.5804, 0.2162, 0.7097], ["Hf", 0.1841, 0.6708, 0.6483], ["O", 0.6613, 0.4101, 0.9079], ["Hf", 0.7548, 0.5326, 0.8283], ["Sr", 0.4933, 0.1662, 0.9305], ["O", 0.7506, 0.3996, 0.7951], ["O", 0.9398, 0.9232, 0.9122], ["Sr", 0.2048, 0.414, 0.8777], ["O", 0.347, 0.7188, 0.6221], ["O", 0.0018, 0.2757, 0.8437], ["O", 0.8202, 0.0346, 0.732], ["O", 0.0348, 0.3735, 0.7307], ["O", 0.4837, 0.9765, 0.9579], ["O", 0.3569, 0.1365, 0.6258], ["Hf", 0.4369, 0.1707, 0.8352], ["O", 0.0508, 0.0003, 0.7927], ["O", 0.5727, 0.9889, 0.7655], ["Sr", 0.3132, 0.8508, 0.7732], ["O", 0.4748, 0.2108, 0.7892], ["O", 0.2837, 0.2137, 0.8215], ["O", 0.7215, 0.5673, 0.7422], ["O", 0.1516, 0.8522, 0.9598], ["Sr", 0.3837, 0.3339, 0.654], ["Sr", 0.5285, 0.0772, 0.6473], ["O", 0.3767, 0.0742, 0.8717], ["O", 0.827, 0.6474, 0.9625], ["O", 0.0896, 0.7135, 0.744], ["O", 0.1989, 0.3289, 0.6262], ["O", 0.9544, 0.6711, 0.9147], ["O", 0.7035, 0.8774, 0.9602], ["O", 0.7871, 0.9752, 0.8244], ["O", 0.5889, 0.7382, 0.7447], ["O", 0.7254, 0.3602, 0.6885], ["O", 0.6519, 0.283, 0.7473], ["Hf", 0.5562, 0.4939, 0.8825], ["O", 0.9822, 0.4889, 0.9619], ["Sr", 0.943, 0.8024, 0.7595], ["Sr", 0.8795, 0.9429, 0.678], ["Sr", 0.1697, 0.0829, 0.8908], ["O", 0.9853, 0.9883, 0.9632], ["O", 0.95, 0.9655, 0.627], ["O", 0.9252, 0.4171, 0.9082], ["Sr", 0.6061, 0.8069, 0.7948], ["Hf", 0.977, 0.8185, 0.9433], ["O", 0.3951, 0.37, 0.7636], ["Hf", 0.193, 0.7945, 0.7072], ["O", 0.3457, 0.2206, 0.9604], ["O", 0.0545, 0.632, 0.6852], ["O", 0.4233, 0.5041, 0.8559]]}, "definitions": "The barrier for holes is the channel's valence edge less the insulator's, and that for electrons is the insulator's conduction edge less the channel's. By our own rule, the glass's valence edge passes over one filled level for every 20 anions, which in oxides usually puts it 0.2 to 0.7 eV under the highest, and with nitrogen can put it further. Its conduction edge passes over up to as many empty levels that are spread over fewer than ten atoms.", "run_times": ["r²SCAN and HSE06 on the channel's crystal (4 atoms): 11 s on 16 vCPUs (Intel Xeon).", "melt, quench and vibrations of the glass with PET-MAD, 6 runs (100 atoms): 870 to 2,480 s each on 4 vCPUs (AMD EPYC, Intel Xeon).", "r²SCAN relaxation of the glass in the DFT code, 6 runs (100 atoms): 321 to 1,198 s each on 16 vCPUs (AMD EPYC, Intel Xeon).", "levels of the glass in the DFT code, once with HSE06 and twice with dielectric-dependent PBE0, 6 runs (100 atoms): 383 to 1,085 s each on 16 vCPUs (AMD EPYC, Intel Xeon).", "melt and quench of the insulator on the channel with PET-MAD, 10 runs (282 atoms): 1,141 to 1,370 s each on 16 vCPUs (AMD EPYC).", "r²SCAN relaxation of the stack in the DFT code, 10 runs (372 atoms): 499 to 1,784 s each on 16 vCPUs (Intel Xeon)."]}